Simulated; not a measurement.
{"formula": "C30H24N4", "space_group": "P-1", "property": "relaxed structure and formation energy", "method": {"name": "r²SCAN+rVV10", "program": "dft", "known_error": "On molecular and organic crystals with hydrogen in our tests, none with a Hubbard U, it put 14 formation energies 0.1 eV per atom below their measured enthalpies, and made volumes 5% too small, on average. Its competing phases and elements may have used any of our builds. Put on one zero, their energies agreed within 0.13 meV per atom in nine of ten, but about one magnetic run in fifty ended in another state."}, "notes": ["The hull is built from a list of measured and predicted phases of these elements, in the same method. Most of those were relaxed by a learned potential and then loosely by DFT, which in a few left the potential's cell as it was.", "The formation energy leaves out zero-point energy, which matters with so much hydrogen.", "The cohesive energy is relative to free atoms, and not to free molecules.", "An organic compound can lie far above the hull and still keep, since its bonds change only over high barriers.", "The groups are judged by their atoms' distances, and leave out bonds to metals.", "A label such as C1 counts that element's sites, in the structure's order.", "The formation energy is relative to graphite, H₂ molecules and N₂ molecules.", "Our list of phases has no other structure of this formula, so none was compared.", "In a crystal of molecules, the gap in r²SCAN+rVV10 was typically 35 to 45% narrower than by G₀W₀ in our tests."], "values": {"formation_energy_eV_per_atom": 0.027, "energy_above_hull_meV_per_atom": 194, "cohesive_energy_eV_per_atom": 5.26, "band_gap_eV": 2.24, "gap_is_direct": true, "least_direct_gap_eV": 2.24, "density_g_per_cm3": 1.37, "volume_Å3_per_atom": 9.23, "magnetic_order": "none", "covalent_groups_of_non_metals_per_formula_unit": {"C30H24N4": 1}, "dimensions_of_bonding": 0, "is_polar": false, "nearest_neighbours_Å": {"C–H": 1.08, "C–N": 1.33, "C–C": 1.38}, "neighbours": {"C1, C7 and C10": "1 N at 1.38 to 1.42 Å and 2 C at 1.39 to 1.45 Å", "C2 and C13": "1 H at 1.08 to 1.09 Å, 1 N at 1.33 to 1.34 Å and 1 C at 1.39 to 1.41 Å (N–C–C 123 to 124°)", "C3, C4, C5, C6, C8, C12 and C14": "1 H at 1.08 to 1.09 Å and 2 C at 1.38 to 1.40 Å (C–C–C 106 to 121°)", "C9 and C15": "3 C at 1.40 to 1.50 Å", "C11": "3 H at 1.09 Å and 1 C at 1.50 Å", "H1, H2, H3, H4, H5, H6, H7, H8, H9, H10, H11 and H12": "1 C at 1.08 to 1.09 Å", "N1": "3 C (1 at 1.38, 1 at 1.40 and 1 at 1.42 Å)", "N2": "2 C at 1.33 and 1.34 Å (118° apart)"}, "lowest_mixture_of_other_formulas": [{"formula": "C", "share_of_atoms": 0.466}, {"formula": "NH3", "space_group": "P2_13", "share_of_atoms": 0.276, "formation_energy_eV_per_atom": -0.365, "structure_is_from": "the Materials Project"}, {"formula": "CH4", "space_group": "I-43m", "share_of_atoms": 0.259, "formation_energy_eV_per_atom": -0.258, "structure_is_from": "the Materials Project"}], "energy_above_that_mixture_meV_per_atom": 194}, "structure": {"cell": {"a": 5.852, "b": 7.015, "c": 13.708, "alpha": 88.73, "beta": 72.75, "gamma": 84.86}, "sites": [["C", "2i", 0.0048, 0.4626, 0.0469], ["C", "2i", 0.0275, 0.9764, 0.2285], ["C", "2i", 0.1048, 0.5135, 0.7199], ["C", "2i", 0.0583, 0.9215, 0.1282], ["C", "2i", 0.1513, 0.5903, 0.6227], ["C", "2i", 0.2187, 0.3442, 0.0322], ["C", "2i", 0.2609, 0.5371, 0.7774], ["C", "2i", 0.2676, 0.8148, 0.0759], ["C", "2i", 0.3524, 0.6917, 0.5805], ["C", "2i", 0.3379, 0.3495, 0.9279], ["C", "2i", 0.3924, 0.7784, 0.4767], ["C", "2i", 0.4636, 0.6356, 0.7366], ["C", "2i", 0.3967, 0.8341, 0.225], ["C", "2i", 0.5084, 0.7117, 0.6387], ["C", "2i", 0.4423, 0.7634, 0.1253], ["H", "2i", 0.0285, 0.5715, 0.5785], ["H", "2i", 0.0813, 0.0398, 0.9077], ["H", "2i", 0.0514, 0.5653, 0.2481], ["H", "2i", 0.1363, 0.9425, 0.7279], ["H", "2i", 0.2585, 0.8982, 0.4776], ["H", "2i", 0.2788, 0.2559, 0.0867], ["H", "2i", 0.3735, 0.6739, 0.4224], ["H", "2i", 0.2954, 0.7667, -0.0016], ["H", "2i", 0.3364, 0.207, 0.3906], ["H", "2i", 0.4682, 0.1924, 0.7353], ["H", "2i", 0.4165, 0.344, 0.2183], ["H", "2i", 0.5705, 0.8299, 0.4478], ["N", "2i", 0.2005, 0.469, 0.8795], ["N", "2i", 0.1954, 0.9367, 0.2759]], "relaxed_in": "r²SCAN+rVV10", "before_relaxation": {"source": "a measured one from the Crystallography Open Database", "space_group": "P-1", "cell": {"a": 6.082, "b": 7.139, "c": 13.698, "alpha": 89.6, "beta": 77.34, "gamma": 82.27}, "sites": [["C", "2i", 0.0113, 0.4613, 0.0455], ["C", "2i", 0.0697, 0.9775, 0.2209], ["C", "2i", 0.0774, 0.5179, 0.7209], ["C", "2i", 0.0823, 0.912, 0.1241], ["C", "2i", 0.1156, 0.5931, 0.6255], ["C", "2i", 0.2203, 0.3399, 0.0323], ["C", "2i", 0.2288, 0.5366, 0.7821], ["C", "2i", 0.2816, 0.8047, 0.0738], ["C", "2i", 0.3041, 0.6869, 0.5888], ["C", "2i", 0.3225, 0.347, 0.9312], ["C", "2i", 0.3385, 0.773, 0.4863], ["C", "2i", 0.4187, 0.6283, 0.7471], ["C", "2i", 0.435, 0.8426, 0.2182], ["C", "2i", 0.4554, 0.702, 0.6511], ["C", "2i", 0.4639, 0.7647, 0.1213], ["H", "2i", 0.0112, 0.5805, 0.5843], ["H", "2i", 0.0431, 0.0597, 0.907], ["H", "2i", 0.051, 0.5458, 0.256], ["H", "2i", 0.0689, 0.9525, 0.7443], ["H", "2i", 0.2463, 0.8976, 0.4904], ["H", "2i", 0.2786, 0.2685, 0.0821], ["H", "2i", 0.2919, 0.6906, 0.4398], ["H", "2i", 0.2945, 0.7586, 0.0076], ["H", "2i", 0.4145, 0.2365, 0.3724], ["H", "2i", 0.4411, 0.1801, 0.7495], ["H", "2i", 0.4773, 0.3595, 0.2115], ["H", "2i", 0.4994, 0.7867, 0.4621], ["N", "2i", 0.1813, 0.4688, 0.8826], ["N", "2i", 0.2431, 0.9469, 0.2678]]}}, "measured": ["Measured at 123 K: a = 6.082 Å, b = 7.139 Å, c = 13.698 Å, α = 89.60°, β = 77.34° and γ = 82.27° (Yano et al., Journal of Materials Chemistry C, 2019; COD 7237881). The relaxed volume is 6.9% smaller. In the measured cell, the relaxed fractional coordinates put the farthest atom 0.56 Å from its measured place."], "notes_on_the_results": {"notes": ["DFT reaches this structure both by itself and after a learned potential has taken the relaxation's first steps. No distortion of lower symmetry was looked for, except any that an order of spins or orbitals brings, so the crystal may be unstable against one.", "Its volume ends 7% smaller than in the measured structure from which it began. The calculation leaves out thermal and zero-point expansion.", "The strongest bonds, judged by their lengths, form separate C₃₀H₂₄N₄ groups, and the shortest contact between those is H–H at 2.30 Å. Between atoms other than H it is C–C at 3.12 Å.", "No moments survive from a start with parallel spins.", "The band gap is direct, at the zone-boundary point k = (0, 0.5, 0). The conduction bands are as low at the zone-boundary point k = (0.5, 0.5, 0.5), to within 0.01 eV. Here k is in the reciprocal axes of the conventional cell."]}, "run_times": {"relaxation_and_ground_state": ["The learned potential PET-MAD, first guess at the structure, which DFT may not use (58 atoms): 47 s on 4 vCPUs (AMD EPYC).", "r²SCAN+rVV10 single point, 2 runs (58 atoms, 24 k-points, spin-polarised): 13 to 23 s each on 16 vCPUs.", "r²SCAN+rVV10 relaxation, 5 runs (58 atoms): from 4 s (12 k-points, 2 steps) to 41 s (80 k-points, 2 steps) on 16 vCPUs, summing to 1.8 min.", "r²SCAN+rVV10 single point with band energies, 2 runs (58 atoms, 24 k-points): 14 s (bands at 39 k-points) and 61 s (bands at 80 k-points) on 16 vCPUs.", "Together these used 62 vCPU-minutes."]}}